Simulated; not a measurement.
{"formula": "TiV2Co9", "space_group": "P4/mmm", "property": "orbital make-up of the electronic states", "method": {"name": "r²SCAN, with Löwdin's projections of the states", "program": "our DFT code", "known_error": "In our tests on 61 crystals, our DFT code and VASP agreed within 0.05 eV on a centre and 1 point on a share nine times in ten, but another choice of orbitals often changes a share by 10 to 60% of itself, and typically moves a centre by 0.1 eV, or by 0.3 for an early metal's d and 0.7 for a metal's p."}, "notes": ["Our DFT code projects the states on free atoms' orbitals, made orthogonal by Löwdin's method, and our own script averages over energy, so counts and shares are approximate.", "A shell's centre is the mean energy of the middle 80% of its filled states, over all its element's atoms, and its marks are the means around their 10% and 90% points. Its count includes its share of the bonds, so a formally empty shell has one too.", "Energies are from the Fermi level, and states are counted down to −12 eV, or −17 for Ti 3d and V 3d. A shell may have gaps between its marks, so its centre is a mean and needn't be a level. Weight in a distant band can pull a mark far out, and the centre too.", "Densities of states are of both spins, and are converged to about 5%, except beside narrow peaks and in dips. Those at the Fermi level are averaged over about 0.1 eV, so beside a steep edge they take in its tail.", "The rest of the states lies in shells that aren't named, such as most elements' outer s, or in no orbital, as between the atoms. Most metals' empty p shells aren't projected on, so their neighbours' counts and shares take in part of that weight.", "The remaining notes are on the crystal's structure and ground state.", "r²SCAN puts the magnetic metals Cr, Fe and Co too low in energy beside many of their compounds, so one that has been made can seem unstable, most of all where that element is among its competing phases.", "r²SCAN can give a metal moments that are too large, or that the real one lacks, and can choose the wrong order."], "values": {"filled_shells": {"Ti 3d": {"electrons_per_atom": 3.0, "centre_eV": -2.69, "lower_mark_eV": -4.7, "upper_mark_eV": -0.9}, "V 3d": {"electrons_per_atom": 3.9, "centre_eV": -2.86, "lower_mark_eV": -4.8, "upper_mark_eV": -0.9}, "Co 3d": {"electrons_per_atom": 7.8, "centre_eV": -2.42, "lower_mark_eV": -4.3, "upper_mark_eV": -0.7}}, "states_at_the_fermi_level_per_eV_per_atom": 0.77, "mean_states_per_eV_per_atom_in_ranges_from_the_fermi_level": {"−1.5 to 0 eV": 1.25, "−0.3 to 0 eV": 0.81, "0 to 0.3 eV": 0.65, "0 to 1.5 eV": 1.32}, "shares_at_the_fermi_level_percent": {"Co 3d": 87, "V 3d": 6, "Ti 3d": 2, "the rest": 6}, "states_at_the_fermi_level_per_eV_per_atom_of_its_element": {"Ti 3d": 0.14, "V 3d": 0.27, "Co 3d": 0.89}}, "structure": {"cell": {"a": 3.539, "c": 10.618}, "sites": [["Ti", "1a", 0, 0, 0], ["V", "2g", 0, 0, 0.3329], ["Co", "1c", 0.5, 0.5, 0], ["Co", "2e", 0, 0.5, 0.5], ["Co", "2h", 0.5, 0.5, 0.3361], ["Co", "4i", 0, 0.5, 0.1739]], "relaxed_in": "r²SCAN", "starting_structure": "a calculated one from the Alexandria database"}, "ground_state": {"method": "r²SCAN", "program": "our DFT code", "energy_above_hull_meV_per_atom": 39, "magnetic_order": "ferrimagnetic"}, "notes_on_the_results": {"notes": ["Within 1.5 eV of the Fermi level the density of states, per eV and atom and averaged over about 0.1 eV, is highest (2.22) at +1.10 eV. Within 1.5 eV of the Fermi level it is lowest (0.56) at +0.50 eV."]}, "run_times": {"this_property": ["Our DFT code, r²SCAN single point with density of states (12 atoms, 400 k-points, 2,527-point k-mesh for the density of states, spin-polarised): 54 s on 16 vCPUs (AMD EPYC)."]}}